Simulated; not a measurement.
{"formula": "Mg3N2", "space_group": "Ia-3", "property": "shifts of the vibrations at Γ with pressure", "method": {"name": "harmonic modes at Γ, from force constants by perturbation theory in r²SCAN, in cells with 2% less and more volume, with the shape and atoms relaxed", "program": "The DFT code, with our own scripts for the modes and their slopes", "known_error": "In our tests on 14 insulators without moments, half of 62 measured slopes, all under 10 cm⁻¹ per GPa, were met within 0.4, and nine in ten within 1.1."}, "notes": ["A Grüneisen parameter is −d ln ν/d ln V, and a slope is that times the frequency over the bulk modulus, both at zero pressure and 0 K.", "Polar modes are taken at their transverse frequencies.", "In our tests, two codes' Grüneisen parameters differed by up to 0.15 for lines above 170 cm⁻¹, and mostly by up to 0.4 for those from 90 to 150, and none under 90 was compared.", "The remaining notes are on the crystal's structure and ground state.", "The gap in r²SCAN is typically 20 to 30% too narrow, by our tests."], "structure": {"cell": {"a": 9.932}, "sites": [["Mg", "48e", 0.0978, 0.139, 0.6323], ["N", "8a", 0, 0, 0], ["N", "24d", 0.2808, 0, 0.25]], "relaxed_in": "r²SCAN", "starting_structure": "a calculated one from the Materials Project"}, "values": {"highest_mode_slope_cm-1_per_GPa": 6.2, "highest_mode_gruneisen_parameter": 1.19, "least_gruneisen_parameter_of_modes_from_50_cm-1": 0.15, "modes": [{"frequency_cm-1": 208, "symmetry": "Tu", "allowed_in": "infrared", "gruneisen_parameter": 0.56, "slope_cm-1_per_GPa": 1.0, "kinetic_energy_and_motion": "Mg 85%"}, {"frequency_cm-1": 213, "symmetry": "Au", "allowed_in": "neither Raman nor infrared", "gruneisen_parameter": 0.15, "slope_cm-1_per_GPa": 0.3, "kinetic_energy_and_motion": "Mg 77%, N 23%"}, {"frequency_cm-1": 214, "symmetry": "Ag", "allowed_in": "Raman", "gruneisen_parameter": 1.86, "slope_cm-1_per_GPa": 3.3, "kinetic_energy_and_motion": "Mg 94%"}, {"frequency_cm-1": 219, "symmetry": "Tg", "allowed_in": "Raman", "gruneisen_parameter": 1.22, "slope_cm-1_per_GPa": 2.2, "kinetic_energy_and_motion": "Mg 89%"}, {"frequency_cm-1": 224, "symmetry": "Tu", "allowed_in": "infrared", "gruneisen_parameter": 1.13, "slope_cm-1_per_GPa": 2.1, "kinetic_energy_and_motion": "Mg 93%"}, {"frequency_cm-1": 236, "symmetry": "Tu", "allowed_in": "infrared", "gruneisen_parameter": 0.9, "slope_cm-1_per_GPa": 1.8, "kinetic_energy_and_motion": "Mg 83%, N 17%"}, {"frequency_cm-1": 236, "symmetry": "Eg", "allowed_in": "Raman", "gruneisen_parameter": 1.68, "slope_cm-1_per_GPa": 3.3, "kinetic_energy_and_motion": "Mg 95%"}, {"frequency_cm-1": 238, "symmetry": "Tg", "allowed_in": "Raman", "gruneisen_parameter": 0.85, "slope_cm-1_per_GPa": 1.7, "kinetic_energy_and_motion": "Mg 87%"}, {"frequency_cm-1": 250, "symmetry": "Tg", "allowed_in": "Raman", "gruneisen_parameter": 0.81, "slope_cm-1_per_GPa": 1.7, "kinetic_energy_and_motion": "Mg 88%"}, {"frequency_cm-1": 250, "symmetry": "Eu", "allowed_in": "neither Raman nor infrared", "gruneisen_parameter": 0.56, "slope_cm-1_per_GPa": 1.2, "kinetic_energy_and_motion": "Mg 77%, N 23%"}, {"frequency_cm-1": 256, "symmetry": "Tg", "allowed_in": "Raman", "gruneisen_parameter": 1.16, "slope_cm-1_per_GPa": 2.5, "kinetic_energy_and_motion": "Mg 96%"}, {"frequency_cm-1": 267, "symmetry": "Tg", "allowed_in": "Raman", "gruneisen_parameter": 0.97, "slope_cm-1_per_GPa": 2.2, "kinetic_energy_and_motion": "Mg 81%, N 19%"}, {"frequency_cm-1": 272, "symmetry": "Eg", "allowed_in": "Raman", "gruneisen_parameter": 1.18, "slope_cm-1_per_GPa": 2.7, "kinetic_energy_and_motion": "Mg 94%"}, {"frequency_cm-1": 287, "symmetry": "Tu", "allowed_in": "infrared", "gruneisen_parameter": 1.15, "slope_cm-1_per_GPa": 2.8, "kinetic_energy_and_motion": "Mg 98%"}, {"frequency_cm-1": 287, "symmetry": "Eu", "allowed_in": "neither Raman nor infrared", "gruneisen_parameter": 1.44, "slope_cm-1_per_GPa": 3.5, "kinetic_energy_and_motion": "Mg 93%"}, {"frequency_cm-1": 325, "symmetry": "Au", "allowed_in": "neither Raman nor infrared", "gruneisen_parameter": 0.91, "slope_cm-1_per_GPa": 2.5, "kinetic_energy_and_motion": "Mg 85%, N 15%"}, {"frequency_cm-1": 344, "symmetry": "Au", "allowed_in": "neither Raman nor infrared", "gruneisen_parameter": 1.4, "slope_cm-1_per_GPa": 4.0, "kinetic_energy_and_motion": "Mg 68%, N 32%"}, {"frequency_cm-1": 348, "symmetry": "Tg", "allowed_in": "Raman", "gruneisen_parameter": 1.07, "slope_cm-1_per_GPa": 3.1, "kinetic_energy_and_motion": "Mg 88%"}, {"frequency_cm-1": 352, "symmetry": "Tg", "allowed_in": "Raman", "gruneisen_parameter": 1.65, "slope_cm-1_per_GPa": 4.9, "kinetic_energy_and_motion": "Mg 84%, N 16%"}, {"frequency_cm-1": 355, "symmetry": "Tu", "allowed_in": "infrared", "gruneisen_parameter": 1.4, "slope_cm-1_per_GPa": 4.2, "kinetic_energy_and_motion": "Mg 76%, N 24%"}, {"frequency_cm-1": 366, "symmetry": "Tu", "allowed_in": "infrared", "gruneisen_parameter": 0.94, "slope_cm-1_per_GPa": 2.9, "kinetic_energy_and_motion": "Mg 88%"}, {"frequency_cm-1": 384, "symmetry": "Ag", "allowed_in": "Raman", "gruneisen_parameter": 0.69, "slope_cm-1_per_GPa": 2.2, "kinetic_energy_and_motion": "Mg 90%"}, {"frequency_cm-1": 385, "symmetry": "Tg", "allowed_in": "Raman", "gruneisen_parameter": 1.24, "slope_cm-1_per_GPa": 4.0, "kinetic_energy_and_motion": "Mg 79%, N 21%"}, {"frequency_cm-1": 390, "symmetry": "Tu", "allowed_in": "infrared", "gruneisen_parameter": 0.61, "slope_cm-1_per_GPa": 2.0, "kinetic_energy_and_motion": "Mg 86%"}, {"frequency_cm-1": 411, "symmetry": "Tu", "allowed_in": "infrared", "gruneisen_parameter": 0.77, "slope_cm-1_per_GPa": 2.7, "kinetic_energy_and_motion": "Mg 74%, N 26%"}, {"frequency_cm-1": 419, "symmetry": "Eu", "allowed_in": "neither Raman nor infrared", "gruneisen_parameter": 0.99, "slope_cm-1_per_GPa": 3.5, "kinetic_energy_and_motion": "Mg 72%, N 28%"}, {"frequency_cm-1": 420, "symmetry": "Tu", "allowed_in": "infrared", "gruneisen_parameter": 1.61, "slope_cm-1_per_GPa": 5.7, "kinetic_energy_and_motion": "N 78%, Mg 22%; stretches Mg–N"}, {"frequency_cm-1": 430, "symmetry": "Tg", "allowed_in": "Raman", "gruneisen_parameter": 0.85, "slope_cm-1_per_GPa": 3.1, "kinetic_energy_and_motion": "Mg 79%, N 21%"}, {"frequency_cm-1": 455, "symmetry": "Tg", "allowed_in": "Raman", "gruneisen_parameter": 1.93, "slope_cm-1_per_GPa": 7.4, "kinetic_energy_and_motion": "N 63%, Mg 37%; stretches Mg–N"}, {"frequency_cm-1": 455, "symmetry": "Tu", "allowed_in": "infrared", "gruneisen_parameter": 1.76, "slope_cm-1_per_GPa": 6.7, "kinetic_energy_and_motion": "N 88%; stretches Mg–N"}, {"frequency_cm-1": 469, "symmetry": "Au", "allowed_in": "neither Raman nor infrared", "gruneisen_parameter": 1.68, "slope_cm-1_per_GPa": 6.6, "kinetic_energy_and_motion": "Mg 56%, N 44%; stretches Mg–N"}, {"frequency_cm-1": 485, "symmetry": "Tu", "allowed_in": "infrared", "gruneisen_parameter": 1.6, "slope_cm-1_per_GPa": 6.5, "kinetic_energy_and_motion": "N 67%, Mg 33%; stretches Mg–N"}, {"frequency_cm-1": 488, "symmetry": "Ag", "allowed_in": "Raman", "gruneisen_parameter": 0.84, "slope_cm-1_per_GPa": 3.5, "kinetic_energy_and_motion": "Mg 93%"}, {"frequency_cm-1": 488, "symmetry": "Eg", "allowed_in": "Raman", "gruneisen_parameter": 1.13, "slope_cm-1_per_GPa": 4.6, "kinetic_energy_and_motion": "Mg 71%, N 29%"}, {"frequency_cm-1": 498, "symmetry": "Eu", "allowed_in": "neither Raman nor infrared", "gruneisen_parameter": 1.8, "slope_cm-1_per_GPa": 7.5, "kinetic_energy_and_motion": "N 66%, Mg 34%; stretches Mg–N"}, {"frequency_cm-1": 500, "symmetry": "Tg", "allowed_in": "Raman", "gruneisen_parameter": 1.82, "slope_cm-1_per_GPa": 7.6, "kinetic_energy_and_motion": "N 64%, Mg 36%; stretches Mg–N"}, {"frequency_cm-1": 502, "symmetry": "Tu", "allowed_in": "infrared", "gruneisen_parameter": 1.6, "slope_cm-1_per_GPa": 6.7, "kinetic_energy_and_motion": "N 84%, Mg 16%; stretches Mg–N"}, {"frequency_cm-1": 509, "symmetry": "Tg", "allowed_in": "Raman", "gruneisen_parameter": 1.42, "slope_cm-1_per_GPa": 6.0, "kinetic_energy_and_motion": "N 83%, Mg 17%; stretches Mg–N"}, {"frequency_cm-1": 511, "symmetry": "Tu", "allowed_in": "infrared", "gruneisen_parameter": 1.61, "slope_cm-1_per_GPa": 6.9, "kinetic_energy_and_motion": "N 77%, Mg 23%; stretches Mg–N"}, {"frequency_cm-1": 522, "symmetry": "Ag", "allowed_in": "Raman", "gruneisen_parameter": 1.74, "slope_cm-1_per_GPa": 7.6, "kinetic_energy_and_motion": "N 76%, Mg 24%; stretches Mg–N"}, {"frequency_cm-1": 534, "symmetry": "Eg", "allowed_in": "Raman", "gruneisen_parameter": 1.26, "slope_cm-1_per_GPa": 5.7, "kinetic_energy_and_motion": "N 60%, Mg 40%; stretches Mg–N"}, {"frequency_cm-1": 539, "symmetry": "Tu", "allowed_in": "infrared", "gruneisen_parameter": 1.65, "slope_cm-1_per_GPa": 7.5, "kinetic_energy_and_motion": "N 83%, Mg 17%; stretches Mg–N"}, {"frequency_cm-1": 566, "symmetry": "Au", "allowed_in": "neither Raman nor infrared", "gruneisen_parameter": 1.1, "slope_cm-1_per_GPa": 5.2, "kinetic_energy_and_motion": "N 86%; stretches Mg–N"}, {"frequency_cm-1": 578, "symmetry": "Tu", "allowed_in": "infrared", "gruneisen_parameter": 1.33, "slope_cm-1_per_GPa": 6.4, "kinetic_energy_and_motion": "N 94%; stretches Mg–N"}, {"frequency_cm-1": 589, "symmetry": "Tg", "allowed_in": "Raman", "gruneisen_parameter": 1.19, "slope_cm-1_per_GPa": 5.8, "kinetic_energy_and_motion": "N 85%; stretches Mg–N"}, {"frequency_cm-1": 620, "symmetry": "Eu", "allowed_in": "neither Raman nor infrared", "gruneisen_parameter": 1.21, "slope_cm-1_per_GPa": 6.3, "kinetic_energy_and_motion": "N 76%, Mg 24%; stretches Mg–N"}, {"frequency_cm-1": 621, "symmetry": "Tu", "allowed_in": "infrared", "gruneisen_parameter": 1.2, "slope_cm-1_per_GPa": 6.3, "kinetic_energy_and_motion": "N 85%; stretches Mg–N"}, {"frequency_cm-1": 626, "symmetry": "Tg", "allowed_in": "Raman", "gruneisen_parameter": 1.19, "slope_cm-1_per_GPa": 6.2, "kinetic_energy_and_motion": "N 76%, Mg 24%; stretches Mg–N"}], "bulk_modulus_GPa": 119}, "ground_state": {"method": "r²SCAN", "program": "dft", "energy_above_hull_meV_per_atom": 0, "magnetic_order": "none"}, "notes_on_the_results": {"notes": ["A separate calculation of its harmonic spectrum, by frozen waves, found no imaginary mode at its own wavevectors."]}, "run_times": {"this_property": ["r²SCAN relaxation in a fixed cell, 3 runs (40 atoms, 5×5×5 k-mesh): from 11 s (1 step) to 23 s (4 steps) on 16 vCPUs (AMD EPYC), summing to 54 s.", "r²SCAN DFPT Γ-point phonons with their ground state, 3 runs (40 atoms, 32 k-points): 76 to 98 s each on 16 vCPUs (AMD EPYC), summing to 4.2 min.", "Together these used 81 vCPU-minutes."]}}